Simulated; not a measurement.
{"formula": "K2PdH4", "space_group": "I4/mmm", "property": "dielectric response", "method": {"name": "r²SCAN perturbation theory, at 0 K", "program": "dft", "known_error": "In our tests against measurements, in r²SCAN, electronic permittivities under 5, in transition metals' compounds, were typically 10% off (4 crystals), and static ones under 20 were 4% off (85, mostly measured at room temperature)."}, "notes": ["The indices and the reflectance, at normal incidence, hold well below the gap and above the vibrations, and the polarisability is by Clausius and Mossotti's relation. A single permittivity is a mean over directions, and the single index and the reflectance follow from the mean electronic permittivity. The principal indices are listed lowest first, and the birefringence is their spread.", "Tensors have x along a and y in the plane of a and b, and a Born tensor is that of the atom at its site's listed position, with a row for each direction of the field.", "The listed frequencies are harmonic, at Γ and transverse, with each degenerate set given once. Stability away from Γ wasn't calculated.", "The remaining notes are on the crystal's structure and ground state.", "The gap in r²SCAN is typically 20 to 30% too narrow, by our tests."], "values": {"static_permittivity": 5.51, "electronic_permittivity": 2.74, "ionic_permittivity": 2.77, "refractive_index": 1.66, "principal_refractive_indices": [1.619, 1.674, 1.674], "birefringence": 0.055, "reflectance_below_the_gap": 0.061, "electronic_polarisability_Å3_per_formula_unit": 11.4, "static_permittivity_tensor": [[5.92, 0, 0], [0, 5.92, 0], [0, 0, 4.71]], "electronic_permittivity_tensor": [[2.8, 0, 0], [0, 2.8, 0], [0, 0, 2.62]], "born_charges_e": [{"site": "K", "mean": 1.05, "tensor": [[1.03, 0, 0], [0, 1.03, 0], [0, 0, 1.08]]}, {"site": "Pd", "mean": -0.46, "tensor": [[-0.15, 0, 0], [0, -0.15, 0], [0, 0, -1.09]]}, {"site": "H", "mean": -0.41, "tensor": [[-0.48, -0.48, 0], [-0.48, -0.48, 0], [0, 0, -0.27]]}], "infrared_active_frequencies_cm-1": [112, 127, 806, 830, 1530], "permittivity_that_each_adds": [1.88, 0.64, 0.05, 0.01, 0.19], "other_optical_frequencies_cm-1": [96, 134, 426, 432, 811, 830, 1859, 1876], "highest_polar_longitudinal_frequency_cm-1": 1606}, "structure": {"cell": {"a": 5.833, "c": 7.614}, "sites": [["K", "4d", 0, 0.5, 0.25], ["Pd", "2a", 0, 0, 0], ["H", "8h", 0.1996, 0.1996, 0]], "relaxed_in": "r²SCAN", "starting_structure": "a calculated one from the Materials Project"}, "ground_state": {"method": "r²SCAN", "program": "dft", "energy_above_hull_meV_per_atom": 0, "magnetic_order": "none"}, "notes_on_the_results": {"notes": ["Of the 2.77 that the ions add to the mean permittivity, 1.88 comes from the vibration at 112 cm⁻¹ (kinetic energy 58% K and 41% Pd) and 0.64 from that at 127 cm⁻¹ (58% K and 41% Pd). The polar vibrations' mean frequency, weighted by what each adds and taken over inverse squares, is 121 cm⁻¹.", "The lowest optical vibration's kinetic energy is 98% K, and the highest one's 100% H.", "The structure's symmetry forbids piezoelectricity."]}, "run_times": {"this_property": ["r²SCAN DFPT Γ-point phonons, permittivity and Born charges with their ground state (7 atoms, 75 k-points, further k-points of its own for the field's response): 26 s on 4 vCPUs (AMD EPYC)."]}}